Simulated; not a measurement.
{"property": "core-level binding energies and their shifts (XPS)", "surface": "hydroxylated monoclinic HfO₂(-111), with 2.3 terminal OH and 2.3 bridging OH per nm²", "species": "Co(CO)3(NO) (tricarbonyl(nitrosyl)cobalt), adsorbed whole. 3 of its O are each bonded to 1 Hf of the surface; 1 of its C is bonded to 1 O of the surface. Within the slab 1 O–H bond opened and 1 O–H bond formed.", "structure_from": "r²SCAN+rVV10 in our DFT code relaxed it, after a search with a learned potential. It's the lowest structure found in which the adsorbate stays whole, and its reactions, which may lead lower, weren't searched for. In that functional it lies at -1.03 eV from the clean slab and the free adsorbate.", "series": ["Core levels after adsorption of compounds of Co on hydroxylated monoclinic HfO₂(-111), with 2.3 terminal OH and 2.3 bridging OH per nm², changing the ligands", "Core levels after adsorption of Co(CO)3(NO) on hydroxylated crystalline oxides, changing the oxide", "Core levels after adsorption of Co(CO)3(NO) on the metals, nitrides and oxides that meet in selective deposition, changing the surface", "Core levels after adsorption of Co(CO)3(NO) on monoclinic HfO₂(-111), changing how the surface is ended"], "slab": "The slab was cut from the bulk crystal, with 3 trilayers, of which the lowest is held. Water was split on it, at places that were sought with the learned potential PET-MAD and ranked in r²SCAN+rVV10. Its back has the same ending, which is held too. Here its cell has 12 H, 82 O, 36 Hf, Co, 3 C and N in all, on 1.31 nm², which makes 0.76 of the added species per nm². A terminal OH can lean over to bridge two Hf at almost no change of energy, so an adsorbate can move it. On the like face of ZrO₂ every OH is bridging.", "definition": "A binding energy is the energy that takes one electron out of that atom's core shell, with the other electrons relaxed and the nuclei held, as in the main line of an X-ray photoelectron spectrum (XPS). It counts from the clean face's vacuum level, with the substrate's own lines held where they are on the clean face, as spectra are aligned in practice. A measured spectrum counts from the sample's Fermi level, and so lies several eV lower, so it's the distances between the lines here, the substrate's included, that compare with one. A shift is this line less the other, so that a positive one is a higher binding energy. Its initial-state part is the change in the depth of the shell's Kohn–Sham level without a hole, and its final-state part is the rest, which is negative where the hole is better screened. Satellites, multiplets and vibrations are left out.", "method": "Plane-wave PAW DFT in VASP 6.6.1, in r²SCAN, HSE06 and PBEsol, all on that one structure, with a cutoff of 450 eV, real-space projectors, Gaussian smearing of 0.05 eV, the Γ point, and the Coulomb kernel cut off across the vacuum. The PAW files are H, O, Hf_sv_GW, Co, C and N_GW. Each energy is the difference of two self-consistent total energies, with and without the hole (ΔSCF). The hole is spherical and has no spin, and the rest of the core is frozen. The runs have no spin. The electron leaves the slab. Our own classical correction turns the thin slab, with a hole in every cell, into a thick solid with one hole. It treats the hole as a charge in a layered dielectric (after Komsa and Pasquarello, Phys. Rev. Lett. 110, 095505, 2013), whose permittivity is the slab's own answer to a field in r²SCAN. With a hole the bands' fillings are held, with few or no empty bands, so VASP's warnings of too few bands and of their order are expected. The energy is minimised until a step gains under 3 meV, or for at most 16 steps (twice, if those still gain over 30), in PBEsol from the ground state's orbitals, and then in each other functional from the last one's. That aims at the state which grows out of the ground state, though where the hole pulls an empty level down, electrons can drift into it. Charges are Bader's, from critic2, and count the hole's own. They're only a rough guide to a shift, since a hole makes its atom's basin swell, and the border between two atoms of one element moves easily. So a species' gain of Bader electrons overstates what the hole draws from the slab, most of all where its atom is bonded to the surface. A bond here is a distance within about 0.4 Å of the sum of two covalent radii.", "scale": "The calculation gives only differences, so each functional is made to match one measured line of each element, which no shift depends on: Co 2p3/2 at 778.06 eV from the Fermi level in CoTe₂ (as given by Shelke et al., 2025), with HSE06 made to match r²SCAN on CoCp(CO)2 gas instead; O 1s at 539.9 eV in H2O gas (as given by Ozaki et al., 2016); C 1s at 290.84 eV in CH4 gas (as given by Wang and Chong, 2025); N 1s at 405.52 eV in NH3 gas (as given by Jana and Herbert, 2023); Hf 4f7/2 at 14.2 eV from the Fermi level in hafnium (as given by the X-Ray Data Booklet), with HSE06 made to match r²SCAN on HfCl4 gas instead. ", "known_errors": "Our lab check was on OH, water and small molecules on oxides, half of them on TiO₂. r²SCAN missed 14 measured shifts between two lines of one element in one sample by 0.30 eV on average, or 11% of their mean size (HSE06 by 0.31 eV and PBEsol by 0.29 eV), and by 1.1 at most, and had the right sign in 14 of the 14 of 0.2 eV or more. It missed 4 distances between lines of unlike elements by 0.34 eV on average, or 0.16% (HSE06 by 0.26 eV and PBEsol by 0.53 eV), and by 0.5 at most. That met our own marks. It had no case like this one, with such a species on this sort of substrate, so these values' errors may be larger. A transition metal's own line in a compound is less sure: r²SCAN missed 6 measured shifts of Ti, Cr, Fe and Co between gases by 0.45 eV on average, or 18% (HSE06 by 0.30 eV). The scale of Co and Hf is set in a metallic crystal, and carries over to other materials less well. On such scales r²SCAN's binding energies of gases were off from measurements by -0.1 to +0.1 eV for Sn, -1.2 to -0.3 eV for Ti, -1.1 to -0.3 eV for Cr, +0.3 to +0.4 eV for Fe and +0.2 to +0.9 eV for Co (at most 0.3%), and no other element was tested. A distance between such a line and another element's has that error too, and shifts between like compounds should be surer. On the molecules by which we chose the PAW files, r²SCAN's shifts differed on average from those of all-electron PySCF, whose whole core relaxes, by 0.04 eV for Co (5%; 2 molecules; 0.17 eV in the final-state part alone), 0.03 eV for O (2%; 8 molecules; 0.05 eV in the final-state part alone), 0.05 eV for C (1%; 10 molecules; 0.03 eV in the final-state part alone), 0.04 eV for N (1%; 8 molecules; 0.02 eV in the final-state part alone) and 0.04 eV for Hf (2%; 3 molecules; 0.25 eV in the final-state part alone). In tests on a few insulators and semiconductors, a line moved by 0.03 eV on average and 0.16 at most with the holes twice as far apart, at the same coverage (21 holes, in PBEsol); by 0.03 eV on average and 0.10 at most with a thicker slab (9 holes, in PBEsol); by 0.01 eV on average and 0.08 at most with a finer k-mesh (15 holes, in PBEsol); by 0.03 eV on average and 0.13 at most with a cutoff of 600 eV and exact projectors (9 holes, in r²SCAN). Between our thin slabs of one compound, the distance of the substrate's own lines from each other varies by up to about 0.4 eV (0.7 in SrTiO₃). No shift of a surface species from a free molecule was checked against measurements, and such a one also has the error of the face's vacuum level. The lines are for this coverage, and include the field of the species in the other cells. In three PBEsol tests outside metals, a quarter of the coverage moved a line by 0.14 to 0.37 eV, or 14 to 27% of the species' change to the vacuum level. A line also depends on its structure: bonds 0.02 Å shorter moved one molecule's Hf 4f by 0.22 eV.", "substrate": {"about": "Its own lines are of a hole on one atom near the clean slab's middle, which is only 5 Å under its outermost atoms, moved by their initial-state shifts to the mean of that element's atoms there.", "binding_energy_eV": {"Hf 4f7/2": {"r²SCAN": 21.33, "HSE06": 21.31, "PBEsol": 20.97}, "O 1s": {"r²SCAN": 535.2, "HSE06": 535.2, "PBEsol": 535.35}}, "standard_deviation_of_those_atoms'_levels_in_r²SCAN_eV": {"Hf": 0.05, "O": 0.21}, "electronic_permittivity_in_the_slab's_middle_in_r²SCAN": 4.5, "change_of_the_vacuum_level_from_the_clean_face's_in_r²SCAN_eV": 0.32}, "lines": [{"line": "Co 2p3/2", "atom": "Co1", "which_is": "Co in Co(CO)3(NO), bonded to N and 3 C", "atoms_like_it_with_itself": 1, "bond_lengths_ang": {"N": [1.63], "C": [1.73, 1.78, 1.9]}, "height_over_the_clean_face's_outermost_heavy_atom_ang": 1.5, "binding_energy_eV": {"r²SCAN": 786.07, "HSE06": 786.08, "PBEsol": 785.87}, "shifts": [{"from": "free Co(CO)3(NO)'s Co bonded to N and 3 C", "eV": {"r²SCAN": -1.69, "HSE06": -1.49, "PBEsol": -1.82}, "initial-state_part_in_r²SCAN_eV": -0.42, "final-state_part_in_r²SCAN_eV": -1.27}], "in_r²SCAN": {"bader_charge_without_and_with_the_hole_e": [0.69, 0.54], "species'_gain_of_bader_electrons_with_the_hole": 0.21, "correction_for_the_hole's_images_already_included_eV": 2.73}}, {"line": "O 1s", "atom": "O2", "which_is": "O in Co(CO)3(NO), bonded to C, and to Hf of the surface", "atoms_like_it_with_itself": 1, "bond_lengths_ang": {"C": [1.27], "surface Hf": [2.26]}, "height_over_the_clean_face's_outermost_heavy_atom_ang": 0.6, "binding_energy_eV": {"r²SCAN": 536.59, "HSE06": 536.62, "PBEsol": 536.62}, "shifts": [{"from": "the substrate's own line", "eV": {"r²SCAN": 1.38, "HSE06": 1.43, "PBEsol": 1.27}, "initial-state_part_in_r²SCAN_eV": 0.81, "final-state_part_in_r²SCAN_eV": 0.57}, {"from": "free Co(CO)3(NO)'s O bonded to C", "eV": {"r²SCAN": -3.5, "HSE06": -3.51, "PBEsol": -3.46}, "initial-state_part_in_r²SCAN_eV": -2.0, "final-state_part_in_r²SCAN_eV": -1.5}], "in_r²SCAN": {"bader_charge_without_and_with_the_hole_e": [-1.24, -0.74], "species'_gain_of_bader_electrons_with_the_hole": 0.27, "correction_for_the_hole's_images_already_included_eV": 2.62}}, {"line": "O 1s", "atom": "O3", "which_is": "O in Co(CO)3(NO), bonded to C, and to Hf of the surface", "atoms_like_it_with_itself": 1, "bond_lengths_ang": {"C": [1.16], "surface Hf": [2.5]}, "height_over_the_clean_face's_outermost_heavy_atom_ang": 0.6, "binding_energy_eV": {"r²SCAN": 538.42, "HSE06": 538.53, "PBEsol": 538.33}, "shifts": [{"from": "the substrate's own line", "eV": {"r²SCAN": 3.21, "HSE06": 3.33, "PBEsol": 2.99}, "initial-state_part_in_r²SCAN_eV": 2.57, "final-state_part_in_r²SCAN_eV": 0.64}, {"from": "free Co(CO)3(NO)'s O bonded to C", "eV": {"r²SCAN": -1.66, "HSE06": -1.61, "PBEsol": -1.75}, "initial-state_part_in_r²SCAN_eV": -0.24, "final-state_part_in_r²SCAN_eV": -1.42}], "in_r²SCAN": {"bader_charge_without_and_with_the_hole_e": [-1.23, -0.74], "species'_gain_of_bader_electrons_with_the_hole": 0.19, "correction_for_the_hole's_images_already_included_eV": 2.69}}, {"line": "C 1s", "atom": "C4", "which_is": "C in Co(CO)3(NO), bonded to O and Co, and to O of the surface", "atoms_like_it_with_itself": 1, "bond_lengths_ang": {"O": [1.27], "Co": [1.9], "surface O": [1.32]}, "height_over_the_clean_face's_outermost_heavy_atom_ang": 0.5, "doubt": "Its energy was slow to settle, probably as electrons drifted into a level that the hole pulls down. So every functional's value may include some or all of that transfer, and a measured line may be split, or lie higher. ", "binding_energy_eV": {"r²SCAN": 292.41, "HSE06": 292.75, "PBEsol": 292.36}, "shifts": [{"from": "free Co(CO)3(NO)'s C bonded to O and Co", "eV": {"r²SCAN": -1.46, "HSE06": -1.53, "PBEsol": -1.48}, "initial-state_part_in_r²SCAN_eV": 0.27, "final-state_part_in_r²SCAN_eV": -1.73}], "in_r²SCAN": {"bader_charge_without_and_with_the_hole_e": [1.32, 0.43], "species'_gain_of_bader_electrons_with_the_hole": 0.72, "correction_for_the_hole's_images_already_included_eV": 2.64}}, {"line": "N 1s", "atom": "N5", "which_is": "N in Co(CO)3(NO), bonded to O and Co", "atoms_like_it_with_itself": 1, "bond_lengths_ang": {"O": [1.2], "Co": [1.63]}, "height_over_the_clean_face's_outermost_heavy_atom_ang": 1.1, "binding_energy_eV": {"r²SCAN": 405.6, "HSE06": 405.73, "PBEsol": 405.64}, "shifts": [{"from": "free Co(CO)3(NO)'s N bonded to O and Co", "eV": {"r²SCAN": -2.91, "HSE06": -2.95, "PBEsol": -2.93}, "initial-state_part_in_r²SCAN_eV": -1.3, "final-state_part_in_r²SCAN_eV": -1.61}], "in_r²SCAN": {"bader_charge_without_and_with_the_hole_e": [0.07, -0.33], "species'_gain_of_bader_electrons_with_the_hole": 0.25, "correction_for_the_hole's_images_already_included_eV": 2.75}}, {"line": "O 1s", "atom": "O6", "which_is": "O in Co(CO)3(NO), bonded to N, and to Hf of the surface", "atoms_like_it_with_itself": 1, "bond_lengths_ang": {"N": [1.2], "surface Hf": [2.52]}, "height_over_the_clean_face's_outermost_heavy_atom_ang": 0.7, "binding_energy_eV": {"r²SCAN": 537.88, "HSE06": 537.62, "PBEsol": 537.98}, "shifts": [{"from": "the substrate's own line", "eV": {"r²SCAN": 2.68, "HSE06": 2.43, "PBEsol": 2.63}, "initial-state_part_in_r²SCAN_eV": 2.75, "final-state_part_in_r²SCAN_eV": -0.07}, {"from": "free Co(CO)3(NO)'s O bonded to N", "eV": {"r²SCAN": -2.37, "HSE06": -2.34, "PBEsol": -2.41}, "initial-state_part_in_r²SCAN_eV": -1.07, "final-state_part_in_r²SCAN_eV": -1.3}], "in_r²SCAN": {"bader_charge_without_and_with_the_hole_e": [-0.65, -0.48], "species'_gain_of_bader_electrons_with_the_hole": 0.21, "correction_for_the_hole's_images_already_included_eV": 2.72}}, {"line": "O 1s", "atom": "O7", "which_is": "O in Co(CO)3(NO), bonded to C", "atoms_like_it_with_itself": 1, "bond_lengths_ang": {"C": [1.14]}, "height_over_the_clean_face's_outermost_heavy_atom_ang": 4.2, "binding_energy_eV": {"r²SCAN": 538.36, "HSE06": 538.55, "PBEsol": 538.27}, "shifts": [{"from": "the substrate's own line", "eV": {"r²SCAN": 3.15, "HSE06": 3.35, "PBEsol": 2.92}, "initial-state_part_in_r²SCAN_eV": 2.31, "final-state_part_in_r²SCAN_eV": 0.84}, {"from": "free Co(CO)3(NO)'s O bonded to C", "eV": {"r²SCAN": -1.73, "HSE06": -1.59, "PBEsol": -1.82}, "initial-state_part_in_r²SCAN_eV": -0.5, "final-state_part_in_r²SCAN_eV": -1.23}], "in_r²SCAN": {"bader_charge_without_and_with_the_hole_e": [-1.14, -0.67], "species'_gain_of_bader_electrons_with_the_hole": 0.19, "correction_for_the_hole's_images_already_included_eV": 2.91}}, {"line": "C 1s", "atom": "C8", "which_is": "C in Co(CO)3(NO), bonded to O and Co", "atoms_like_it_with_itself": 1, "bond_lengths_ang": {"O": [1.14], "Co": [1.78]}, "height_over_the_clean_face's_outermost_heavy_atom_ang": 3.1, "doubt": "Its energy was slow to settle, probably as electrons drifted into a level that the hole pulls down. So every functional's value may include some or all of that transfer, and a measured line may be split, or lie higher. ", "binding_energy_eV": {"r²SCAN": 292.0, "HSE06": 292.54, "PBEsol": 291.88}, "shifts": [{"from": "free Co(CO)3(NO)'s C bonded to O and Co", "eV": {"r²SCAN": -1.88, "HSE06": -1.74, "PBEsol": -1.97}, "initial-state_part_in_r²SCAN_eV": -0.56, "final-state_part_in_r²SCAN_eV": -1.32}], "in_r²SCAN": {"bader_charge_without_and_with_the_hole_e": [0.98, 0.45], "species'_gain_of_bader_electrons_with_the_hole": 0.2, "correction_for_the_hole's_images_already_included_eV": 2.84}}, {"line": "C 1s", "atom": "C9", "which_is": "C in Co(CO)3(NO), bonded to O and Co", "atoms_like_it_with_itself": 1, "bond_lengths_ang": {"O": [1.16], "Co": [1.73]}, "height_over_the_clean_face's_outermost_heavy_atom_ang": 1.1, "doubt": "Its energy was slow to settle, probably as electrons drifted into a level that the hole pulls down. So every functional's value may include some or all of that transfer, and a measured line may be split, or lie higher. ", "binding_energy_eV": {"r²SCAN": 292.05, "HSE06": 292.58, "PBEsol": 291.94}, "shifts": [{"from": "free Co(CO)3(NO)'s C bonded to O and Co", "eV": {"r²SCAN": -1.82, "HSE06": -1.7, "PBEsol": -1.91}, "initial-state_part_in_r²SCAN_eV": -0.11, "final-state_part_in_r²SCAN_eV": -1.71}], "in_r²SCAN": {"bader_charge_without_and_with_the_hole_e": [0.97, 0.37], "species'_gain_of_bader_electrons_with_the_hole": 0.21, "correction_for_the_hole's_images_already_included_eV": 2.72}}, {"line": "Hf 4f7/2", "atom": "Hf10", "which_is": "surface Hf bonded to 6 O, and to O of the species", "atoms_like_it_with_itself": 3, "bond_lengths_ang": {"O": [2.07, 2.07, 2.12, 2.14, 2.2, 2.28], "species O": [2.26]}, "height_over_the_clean_face's_outermost_heavy_atom_ang": -1.6, "binding_energy_eV": {"r²SCAN": 21.5, "HSE06": 21.53, "PBEsol": 21.12}, "shifts": [{"from": "the substrate's own line", "eV": {"r²SCAN": 0.18, "HSE06": 0.22, "PBEsol": 0.15}, "initial-state_part_in_r²SCAN_eV": 0.14, "final-state_part_in_r²SCAN_eV": 0.04}], "in_r²SCAN": {"bader_charge_without_and_with_the_hole_e": [2.66, 2.78], "range_of_the_like_atoms'_initial-state_shifts_from_this_one_eV": [-0.1, 0.04], "correction_for_the_hole's_images_already_included_eV": 2.4}}, {"line": "O 1s", "atom": "O11", "which_is": "surface O bonded to 2 Hf, and to C of the species", "atoms_like_it_with_itself": 1, "bond_lengths_ang": {"Hf": [2.11, 2.28], "species C": [1.32]}, "height_over_the_clean_face's_outermost_heavy_atom_ang": -0.7, "binding_energy_eV": {"r²SCAN": 536.77, "HSE06": 536.8, "PBEsol": 536.84}, "shifts": [{"from": "the substrate's own line", "eV": {"r²SCAN": 1.57, "HSE06": 1.6, "PBEsol": 1.49}, "initial-state_part_in_r²SCAN_eV": 1.07, "final-state_part_in_r²SCAN_eV": 0.5}], "in_r²SCAN": {"bader_charge_without_and_with_the_hole_e": [-1.29, -0.78], "correction_for_the_hole's_images_already_included_eV": 2.53}}, {"line": "O 1s", "atom": "O12", "which_is": "surface O bonded to 2 H and Hf", "atoms_like_it_with_itself": 1, "bond_lengths_ang": {"H": [0.96, 0.97], "Hf": [2.28]}, "height_over_the_clean_face's_outermost_heavy_atom_ang": 0.2, "binding_energy_eV": {"r²SCAN": 539.78, "HSE06": 539.81, "PBEsol": 539.59}, "shifts": [{"from": "the substrate's own line", "eV": {"r²SCAN": 4.57, "HSE06": 4.62, "PBEsol": 4.24}, "initial-state_part_in_r²SCAN_eV": 2.44, "final-state_part_in_r²SCAN_eV": 2.13}], "in_r²SCAN": {"bader_charge_without_and_with_the_hole_e": [-1.29, null], "correction_for_the_hole's_images_already_included_eV": 2.56}}], "agreement_of_the_functionals": {"shifts_whose_sign_they_agree_on": 16, "shifts_whose_sign_they_disagree_on": 0, "their_mean_span": "0.19 eV, or 9% of the shifts' mean size"}, "clean_face's_top_atoms'_binding_energies_in_r²SCAN_eV": ["O bonded to H and Hf, 0.0 Å deep: 535.96", "Hf bonded to 7 O, 1.9 Å deep: 21.28", "Hf bonded to 7 O, 2.2 Å deep: 21.59", "O bonded to H and 2 Hf, 0.6 Å deep: 536.22", "O bonded to 3 Hf, 1.3 Å deep: 534.75", "O bonded to 3 Hf, 1.2 Å deep: 535.15", "Hf bonded to 6 O, 1.9 Å deep: 21.52", "O bonded to 4 Hf, 2.8 Å deep: 535.51", "O bonded to 3 Hf, 2.0 Å deep: 534.75", "O bonded to 3 Hf, 1.7 Å deep: 535.11", "O bonded to 3 Hf, 3.2 Å deep: 535.19"], "structure": {"about": "In Å, with z along the outward normal. The atoms with lines are numbered, and the rest of the species and the slab's nearest atoms follow.", "cell_ang": [[11.87, 0.0, 0.0], [-4.945, 11.033, 0.0], [0.0, 0.0, 25.0]], "atoms": ["Co1 0.00 0.00 0.00", "O2 -1.81 2.10 -0.93", "O3 -2.22 -1.58 -0.94", "C4 -0.77 1.39 -1.05", "N5 1.45 -0.61 -0.44", "O6 2.38 -1.24 -0.86", "O7 -0.64 1.15 2.61", "C8 -0.38 0.71 1.59", "C9 -1.32 -1.01 -0.45", "Hf10 -2.13 2.42 -3.14", "O11 -0.21 1.58 -2.24", "O12 0.97 4.28 -1.33", "H 1.76 3.88 -0.94", "H 0.19 3.80 -1.02", "O -1.06 1.53 -4.67", "O -0.80 4.00 -3.33", "Hf 0.68 0.56 -3.86", "O -3.89 2.47 -4.32", "O -3.01 0.48 -2.95", "O -3.19 4.30 -2.71", "Hf 1.17 4.55 -3.59", "Hf -2.61 -1.56 -3.41", "Hf 3.50 -1.27 -3.13", "H 1.01 -3.45 -1.00", "O 3.13 4.17 -2.81", "O 2.45 0.63 -2.79", "O -0.57 -0.99 -3.35", "O 2.57 -3.24 -2.92", "O 1.60 2.60 -4.23", "O -3.86 -3.14 -2.72", "H -4.54 0.26 -0.97", "O 0.08 6.36 -3.30", "O 0.23 -3.44 -1.56", "O 5.21 -2.06 -2.15", "O -1.50 -3.38 -3.52", "Hf -5.10 0.84 -3.45"]}, "run_times": ["the ground state of a slab in VASP, in PBEsol and then r²SCAN and then HSE06, with its answer to a field (135 atoms): 3,537 s on 16 vCPUs (Intel Xeon).", "a core hole of a slab in VASP, in PBEsol and then r²SCAN and then HSE06, 12 runs (135 atoms): 1,933 to 3,215 s each on 16 vCPUs (AMD EPYC, Intel Xeon)."]}